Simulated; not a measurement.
{"formula": "KHgCo2Cl8", "space_group": "P-1", "property": "band gap", "method": {"name": "HSE06, without phonons or spin–orbit coupling, but for the values that name the coupling", "program": "dft", "known_error": "In our tests on 44 magnetic insulators of 3d metals, HSE06 missed the measured gap, mostly an edge of absorption, by 0.7 eV on average, and was usually too wide."}, "notes": ["Whether the gap is direct is judged in the zone of the magnetic cell, which is twice as large as the crystal's primitive cell and folds its bands.", "HSE06 can hold up moments and open a false gap in a compound that is really a metal, as many with one d electron or a mixed valence are.", "That is with the moments along c, and is only an estimate, since a magnet's band edges may be other states in the two methods.", "The remaining notes are on the crystal's structure and ground state.", "r²SCAN+U+rVV10 can choose the wrong magnetic order, or give one to a crystal that really has none."], "caution": "The crystal's structure or ground state is in some doubt; see the notes after the results.", "structure": {"cell": {"a": 6.222, "b": 6.32, "c": 9.405, "alpha": 71.59, "beta": 73.33, "gamma": 60.81}, "sites": [["K", "1a", 0, 0, 0], ["Hg", "1h", 0.5, 0.5, 0.5], ["Co", "2i", 0.2492, 0.2398, 0.2503], ["Cl", "2i", 0.1085, 0.7941, 0.6797], ["Cl", "2i", 0.2015, 0.5729, 0.3181], ["Cl", "2i", 0.3482, 0.2999, 0.0013], ["Cl", "2i", 0.4302, 0.1139, 0.665]], "relaxed_in": "r²SCAN+U+rVV10 (U = 2.3 eV on Co)", "starting_structure": "a calculated one from the Alexandria database"}, "values": {"band_gap_eV": 0.26, "gap_type": "indirect", "least_direct_gap_eV": 0.34, "band_gap_with_spin_orbit_eV": 0.25, "sizes_of_the_largest_moments_within_atomic_spheres_μB": {"Co": 2.72, "Cl": 0.2}}, "ground_state": {"method": "r²SCAN+U+rVV10", "program": "dft", "energy_above_hull_meV_per_atom": 104, "band_gap_eV": 0.08, "band_gap_with_spin_orbit_eV": 0.07, "magnetic_order": "antiferromagnetic", "kind_of_order_is_decided_in_this_method": false}, "notes_on_the_results": {"notes": ["The gap with spin–orbit coupling is HSE06's, less the 0.01 eV that the coupling takes from the gap in r²SCAN+U+rVV10 on this structure.", "The coupling changes the ground state's gap by at most a third, and on average narrows its direct gaps by under a third of the least one, so the bands are taken not to be inverted by it.", "The remaining notes are on the crystal's structure and ground state.", "The crystal's relaxation began in space group R-3 with 12 atoms in the primitive cell, and didn't keep that symmetry.", "The magnetic order is undecided, since the lowest states are too close to rank with confidence."]}, "run_times": {"this_property": ["HSE06 single point with band energies, 3 runs (24 atoms, 18 k-points, spin-polarised): from 90 s (bands at 9 k-points) to 3.0 min (bands at 14 k-points) on 32 vCPUs (Intel Xeon), summing to 6.0 min.", "PBEsol+U single point, 2 runs (24 atoms, 6 k-points, spin-polarised): 17 to 20 s each on 4 vCPUs (Intel Xeon).", "PBEsol+U search for the lowest filling of the orbitals (24 atoms, 6 k-points, spin-polarised, light settings): 2.2 min on 4 vCPUs (Intel Xeon).", "Together these used 3.4 vCPU-hours."]}}